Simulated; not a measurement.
{"formula": "Ba3GdInS6", "space_group": "R-3c", "property": "infrared spectrum", "method": {"name": "r²SCAN+rVV10, from the harmonic vibrations at Γ and the Born charges, with those charges from Berry phases, and with the electronic permittivity in HSE06", "program": "dft", "known_error": "In our tests of r²SCAN on 200 measured infrared and Raman lines of 41 crystals, half of the frequencies were within 1.6% and nine in ten within 7%, soft ones worst, but no intensity was compared with a measurement; none of those tests was on a magnet."}, "notes": ["In our tests HSE06's electronic permittivity was 5% below the measured one in MnO, and 7 to 25% below PBEsol+U's in four oxides.", "By symmetry, the optical modes are 4A1g + 10Eg, seen in Raman spectra alone; 6A2u + 11Eu, seen in infrared spectra alone; and 5A1u + 6A2g, seen in neither.", "Only a few kinds of bond are examined in naming a mode's motion, so it may also stretch others.", "The lines are at their harmonic, transverse frequencies. Stability away from Γ wasn't calculated. Intensities are areas, averaged over directions and for a mole of the formula as it's written. A relative one has the largest as 100, and is null where symmetry forbids the line. Brackets give the direction of the field that is absorbed. Only the main shares of the kinetic energy are given.", "The remaining notes are on the crystal's structure and ground state.", "The gap in r²SCAN+rVV10 is typically 20 to 30% too narrow, by our tests.", "r²SCAN+rVV10 can choose the wrong magnetic order, or give one to a crystal that really has none."], "caution": "The crystal's structure or ground state is in some doubt; see the notes after the results.", "structure": {"cell": {"a": 12.107, "c": 13.84}, "sites": [["Ba", "18e", 0.3805, 0, 0.25], ["Gd", "6a", 0, 0, 0.25], ["In", "6b", 0, 0, 0], ["S", "36f", 0.0274, 0.1841, 0.3836]], "relaxed_in": "r²SCAN+rVV10", "starting_structure": "a measured one from the Crystallography Open Database"}, "values": {"infrared_active_lines": 17, "strongest_line_cm-1": 178, "its_intensity_km_per_mol": 1516, "total_intensity_km_per_mol": 4648, "highest_polar_longitudinal_frequency_cm-1": 306, "lines": [{"frequency_cm-1": 61, "symmetry": "Eg", "relative_intensity": null, "raman_active": true, "kinetic_energy": "Gd 51%, Ba 34%, S 15%"}, {"frequency_cm-1": 71, "symmetry": "A1g", "relative_intensity": null, "raman_active": true, "kinetic_energy": "Ba 94%"}, {"frequency_cm-1": 71, "symmetry": "A2g", "relative_intensity": null, "raman_active": false, "kinetic_energy": "Ba 89%"}, {"frequency_cm-1": 76, "symmetry": "Eu (⊥ c)", "relative_intensity": 0, "raman_active": false, "kinetic_energy": "Ba 91%"}, {"frequency_cm-1": 77, "symmetry": "Eg", "relative_intensity": null, "raman_active": true, "kinetic_energy": "Ba 98%"}, {"frequency_cm-1": 78, "symmetry": "A2u (∥ c)", "relative_intensity": 0, "raman_active": false, "kinetic_energy": "Ba 93%"}, {"frequency_cm-1": 82, "symmetry": "Eu (⊥ c)", "relative_intensity": 0, "raman_active": false, "kinetic_energy": "In 51%, Ba 39%"}, {"frequency_cm-1": 85, "symmetry": "A2g", "relative_intensity": null, "raman_active": false, "kinetic_energy": "Ba 63%, Gd 31%"}, {"frequency_cm-1": 87, "symmetry": "A2u (∥ c)", "relative_intensity": 0, "raman_active": false, "kinetic_energy": "Ba 47%, Gd 34%, In 18%"}, {"frequency_cm-1": 89, "symmetry": "Eg", "relative_intensity": null, "raman_active": true, "kinetic_energy": "Ba 81%, Gd 16%"}, {"frequency_cm-1": 91, "symmetry": "A1u", "relative_intensity": null, "raman_active": false, "kinetic_energy": "Ba 81%"}, {"frequency_cm-1": 92, "symmetry": "Eu (⊥ c)", "relative_intensity": 5, "raman_active": false, "kinetic_energy": "Gd 54%, In 26%"}, {"frequency_cm-1": 108, "symmetry": "Eu (⊥ c)", "relative_intensity": 3, "raman_active": false, "kinetic_energy": "Ba 48%, In 31%, S 16%"}, {"frequency_cm-1": 113, "symmetry": "Eg", "relative_intensity": null, "raman_active": true, "kinetic_energy": "Ba 82%"}, {"frequency_cm-1": 119, "symmetry": "Eu (⊥ c)", "relative_intensity": 26, "raman_active": false, "kinetic_energy": "Ba 55%, In 30%"}, {"frequency_cm-1": 125, "symmetry": "A2g", "relative_intensity": null, "raman_active": false, "kinetic_energy": "Ba 37%, Gd 32%, S 31%"}, {"frequency_cm-1": 131, "symmetry": "A1u", "relative_intensity": null, "raman_active": false, "kinetic_energy": "In 59%, S 30%"}, {"frequency_cm-1": 135, "symmetry": "A2u (∥ c)", "relative_intensity": 4, "raman_active": false, "kinetic_energy": "S 90%"}, {"frequency_cm-1": 135, "symmetry": "A2g", "relative_intensity": null, "raman_active": false, "kinetic_energy": "S 76%"}, {"frequency_cm-1": 140, "symmetry": "A1g", "relative_intensity": null, "raman_active": true, "kinetic_energy": "S 95%"}, {"frequency_cm-1": 150, "symmetry": "A2u (∥ c)", "relative_intensity": 21, "raman_active": false, "kinetic_energy": "Gd 40%, In 31%, S 26%"}, {"frequency_cm-1": 154, "symmetry": "A1u", "relative_intensity": null, "raman_active": false, "kinetic_energy": "S 82%"}, {"frequency_cm-1": 157, "symmetry": "Eg", "relative_intensity": null, "raman_active": true, "kinetic_energy": "S 95%"}, {"frequency_cm-1": 169, "symmetry": "Eu (⊥ c)", "relative_intensity": 17, "raman_active": false, "kinetic_energy": "S 79%, In 15%"}, {"frequency_cm-1": 172, "symmetry": "Eu (⊥ c)", "relative_intensity": 41, "raman_active": false, "kinetic_energy": "S 82%"}, {"frequency_cm-1": 178, "symmetry": "A2u (∥ c)", "relative_intensity": 100, "raman_active": false, "kinetic_energy": "S 65%, In 29%"}, {"frequency_cm-1": 181, "symmetry": "Eg", "relative_intensity": null, "raman_active": true, "kinetic_energy": "S 89%"}, {"frequency_cm-1": 195, "symmetry": "Eg", "relative_intensity": null, "raman_active": true, "kinetic_energy": "S 100%"}, {"frequency_cm-1": 219, "symmetry": "Eu (⊥ c)", "relative_intensity": 0, "raman_active": false, "kinetic_energy": "S 99%"}, {"frequency_cm-1": 219, "symmetry": "Eg", "relative_intensity": null, "raman_active": true, "kinetic_energy": "S 96%", "motion": "stretches Gd–S"}, {"frequency_cm-1": 226, "symmetry": "Eu (⊥ c)", "relative_intensity": 62, "raman_active": false, "kinetic_energy": "S 85%", "motion": "stretches Gd–S"}, {"frequency_cm-1": 228, "symmetry": "A2g", "relative_intensity": null, "raman_active": false, "kinetic_energy": "S 87%", "motion": "stretches Gd–S"}, {"frequency_cm-1": 240, "symmetry": "Eg", "relative_intensity": null, "raman_active": true, "kinetic_energy": "S 98%", "motion": "stretches In–S and Gd–S"}, {"frequency_cm-1": 245, "symmetry": "Eu (⊥ c)", "relative_intensity": 0, "raman_active": false, "kinetic_energy": "S 93%", "motion": "stretches In–S"}, {"frequency_cm-1": 247, "symmetry": "A1u", "relative_intensity": null, "raman_active": false, "kinetic_energy": "S 85%", "motion": "stretches In–S"}, {"frequency_cm-1": 258, "symmetry": "Eg", "relative_intensity": null, "raman_active": true, "kinetic_energy": "S 95%", "motion": "stretches In–S and Gd–S"}, {"frequency_cm-1": 267, "symmetry": "Eu (⊥ c)", "relative_intensity": 25, "raman_active": false, "kinetic_energy": "S 92%", "motion": "stretches In–S"}, {"frequency_cm-1": 268, "symmetry": "A1g", "relative_intensity": null, "raman_active": true, "kinetic_energy": "S 100%", "motion": "stretches Gd–S"}, {"frequency_cm-1": 274, "symmetry": "A2u (∥ c)", "relative_intensity": 0, "raman_active": false, "kinetic_energy": "S 92%", "motion": "stretches In–S and Gd–S"}, {"frequency_cm-1": 298, "symmetry": "A2g", "relative_intensity": null, "raman_active": false, "kinetic_energy": "S 100%", "motion": "stretches In–S"}, {"frequency_cm-1": 304, "symmetry": "A1u", "relative_intensity": null, "raman_active": false, "kinetic_energy": "S 99%", "motion": "stretches Gd–S and In–S"}, {"frequency_cm-1": 315, "symmetry": "A1g", "relative_intensity": null, "raman_active": true, "kinetic_energy": "S 100%", "motion": "stretches In–S"}]}, "ground_state": {"method": "r²SCAN+rVV10", "program": "dft", "energy_above_hull_meV_per_atom": 0, "magnetic_order": "ferromagnetic", "kind_of_order_is_decided_in_this_method": false}, "notes_on_the_results": {"notes": ["The Born charges, as means over directions and each element's atoms, are 2.77 for Ba, 3.53 for Gd, 3.32 for In and −2.53 for S. A line's dipole needn't follow from the mean Born charges, since their principal values run from 2.47 to 5.64 for Gd and from −2.87 to −1.94 for S.", "The remaining notes are on the crystal's structure and ground state.", "The magnetic order is undecided, since the lowest states are too close to rank with confidence."]}, "run_times": {"this_property": ["r²SCAN+rVV10 finite-difference Γ-point phonons with their ground state (22 atoms, 32 k-points, spin-polarised): 4.5 min on 16 vCPUs (AMD EPYC).", "r²SCAN+rVV10 single point with Berry-phase polarisation, 13 runs (22 atoms, 4×4×4 k-mesh, spin-polarised): 19 to 71 s each on 16 vCPUs (AMD EPYC), summing to 11 min.", "HSE06 single point (22 atoms, 3×3×3 k-mesh, spin-polarised): 89 s on 16 vCPUs (AMD EPYC).", "HSE06 DFPT permittivity and Born charges with their ground state (22 atoms, 3×3×3 k-mesh, further k-points of its own for the field's response, spin-polarised): 13 min on 32 vCPUs (AMD EPYC).", "Together these used 11 vCPU-hours."]}}